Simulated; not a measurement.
{"formula": "NiTiO3", "space_group": "R-3", "property": "the electronic and static permittivities, Born charges and optical vibrations at Γ", "method": {"name": "the dielectric response, starting from the crystal as relaxed in HSE06+D3", "program": "our DFT code", "run_in": "HSE06+D3", "as_run": ["Our DFT code calculated the response to a field and the vibrations at Γ by perturbation theory in HSE06+D3, for the relaxed crystal, in its magnetic order. The force constants come from a coarser k-mesh than usual, on which soft polar vibrations come out too soft."], "by_quantity": ["birefringence: HSE06+D3, of the electrons alone, at long wavelengths; in size", "refractive index: HSE06+D3, of the electrons alone, at long wavelengths"], "in_general": "Perturbation theory gives the electronic permittivity and, except in most magnets, the Born charges. Where it can't take the ground state's functional, another stands in. Harmonic vibrations give the ions' part. Against measurements, r²SCAN's electronic permittivity was typically 5% off (HSE06's 2%), at worst 31% high or 66% low, and the top frequency 3%. Across 120 crystals, r²SCAN's static permittivity was typically 4% off below 20, and 21% above. Our DFT code gives the electrons' response and force constants. A repeat uses VASP. Our own scripts take slopes where runs give only forces or Berry phases, impose symmetry and sum rules, find the modes, and apply Gonze and Lee's formulas."}, "notes": ["Our DFT code calculated the response to a field and the vibrations at Γ by perturbation theory in HSE06+D3, for the relaxed crystal, in its magnetic order. The force constants come from a coarser k-mesh than usual, on which soft polar vibrations come out too soft."], "caution": "Some of these results are doubtful; see the notes after them.", "structure": {"cell": {"a": 4.995, "c": 13.662}, "sites": [["Ni", "6c", 0, 0, 0.1493], ["Ti", "6c", 0, 0, 0.3558], ["O", "18f", 0.0163, 0.7014, 0.2535]], "relaxed_in": "HSE06+D3", "starting_structure": "a measured one from the Crystallography Open Database"}, "values": {"electronic_permittivity": 5.11, "static_permittivity": 17.9, "refractive_index": 2.261, "birefringence": 0.145, "lowest_optical_vibration_at_Γ_in_cm⁻¹": 198, "highest_vibration_at_Γ_without_the_longitudinal_shift_in_cm⁻¹": 738, "highest_vibration_at_Γ_with_the_longitudinal_shift_in_cm⁻¹": 807}, "notes_on_the_results": {"notes": ["Electronic permittivity ε∞, with the ions held: 5.33 in the plane of a and b and 4.68 along c, with a mean of 5.11. Well below the gap and above the vibrations, the mean gives a refractive index of 2.261, and the birefringence is 0.145, with the lower index for a field along c.", "Born charges in e, as means over directions: Ni +2.32, Ti +5.15 (principal values +3.89, +5.78 and +5.78), O −2.49 (principal values −3.72, −2.40 and −1.35).", "Static permittivity, with the ions free and the cell held: 20.3 in the plane of a and b and 13.2 along c, with a mean of 17.9. Of the 12.8 that the ions add to the mean, 6.25 comes from the vibration at 320 cm⁻¹ (kinetic energy 80% O and 12% Ni), 1.83 from that at 559 cm⁻¹ (88% O and 12% Ti) and 1.71 from that at 287 cm⁻¹ (54% Ni and 43% O). The lowest vibration that adds 0.1 or more is at 244 cm⁻¹ (48% Ni and 44% Ti), and adds 0.32. The polar vibrations' mean frequency, weighted by what each adds and taken over inverse squares, is 349 cm⁻¹.", "Optical vibrations at Γ, without the longitudinal shift, run from 198 to 738 cm⁻¹, and number 27. The lowest one's kinetic energy is 81% Ni and 18% Ti, and the highest one's 99% O. With the field that a long polar wave brings, the highest frequency in any direction is 807 cm⁻¹, and that vibration's kinetic energy is 69% O and 28% Ti."], "on_the_method": {"caveats": ["D3's coefficients change steeply with this crystal's size, which may have given it a false cell, energy, modulus or magnetic order."]}}, "run_times": {"this_calculation": ["Our DFT code, HSE06+D3 DFPT Γ-point phonons with their ground state (20 atoms, 25 k-points, spin-polarised): 76 min on 16 vCPUs (AMD EPYC).", "Our DFT code, HSE06 single point (20 atoms, 25 k-points, spin-polarised): 62 s on 16 vCPUs (Intel Xeon).", "Our DFT code, HSE06 DFPT permittivity and Born charges with their ground state (20 atoms, 25 k-points, spin-polarised): 12 min on 16 vCPUs (Intel Xeon).", "Together these used 24 vCPU-hours."]}}